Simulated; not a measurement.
{"material": "P2₁ HfZrO₄(10-2) on Fm-3m Al(111)", "what": "A dielectric film's permittivity, and the inverse capacitance of its ideal interface, calculated in r²SCAN+rVV10", "check_against_measurements": "The interface capacitance from this method failed its check against measurements, so it is only an ideal, abrupt interface's and shouldn't be taken for a real device's. On six measured capacitors it did worse than guessing, being about 60 m²/F too low for two of amorphous Al₂O₃, for which sapphire stood in, and from 7 too low to 9 too high for the others. The permittivities were far better than guessing, but also missed the bars that were set beforehand: the static one through a few crystals with soft modes, and the electronic one narrowly.", "cell": {"method": "Both lattices are from r²SCAN+rVV10 in VASP, and the electrode is strained to fit the film. This is the pair's smallest fit, whose faces needn't be those that would grow. The learned potential PET-MAD, with D3's dispersion, relaxed 32 placings and chose the endings and how the two lie. r²SCAN+rVV10 in our DFT code then relaxed the stack to 0.01 eV/Å, within any symmetry that it nearly had, and with the electrode's last 3 Å held where that potential left it. The DFT runs have no spin. It wasn't searched for unstable modes, and nothing tests whether the two would react.", "film": {"bulk_lattice_lengths_A": [5.039, 5.06, 5.247], "atoms": 120, "thickness_between_outer_atoms_A": 22.9, "plane_at_the_interface_before_relaxing": "2 O and 1 Zr and 1 Hf"}, "electrode": {"bulk_lattice_lengths_A": [3.978, 3.978, 3.978], "atoms": 40, "thickness_between_outer_atoms_A": 9.7, "plane_at_the_interface_before_relaxing": "8 Al", "strain_in_the_plane": "+3.9% and +1.0%"}, "shortest_distance_across": "1.83 Å, from the electrode's Al to the film's O"}, "warnings": ["The film is one ordered cell that stands in for an alloy, and its face is named on that cell's axes."], "definitions": "The permittivity is along the film's normal. For a film of thickness t, 1/C per area is t/(ε ε₀) plus this one interface's inverse capacitance, and a capacitor's other interface adds its own. t counts from where the film would begin if all its atoms had the density of its middle, and each Å by which that plane is moved into the film adds 11.29/ε m²/F. A negative value only means that the film acts thinner than t. The added oxide thickness is the same quantity in Å of SiO₂. The electrode's imperfect screening is included. A small part of that, the Fermi level's rise within its bands, was worked out from its levels outside the program. Here t counts from 1.16 Å above the electrode's highest atom. Our DFT code's own output counts t from the input's dielectric_boundary, midway between the two sides, and lacks that small part, so it prints another value.", "with_relaxed_ions": {"method": "r²SCAN+rVV10, on 5×3 k-points with 0.15 eV of Gaussian smearing. A charged sheet over the film draws in 3×10¹² electrons per cm², and the values come from a straight line through the potential's change in the film. The ions relax in its field, at 0 K, with the film free along its normal and in shear but clamped in its plane. Constant forces cancel those that the first relaxation left.", "program": "Our DFT code (PAW, 500 eV)", "known_error": "The permittivity was a median of 4% from measurements at room temperature, on 39 crystals, but four of the five measured above 30 came out 18 to 110% too high. The inverse capacitance failed its check, and in trials on about 40 stacks a thicker film, a tighter relaxation or an electrode's finer k-mesh moved it by up to 0.8 m²/F, but for one that then fell into another structure.", "errors_from_the_lines_bend_and_any_leak_alone": {"permittivity": 0.1, "inverse_capacitance_m2_per_F": 0.03}, "static_permittivity": 20.8, "inverse_interface_capacitance_m2_per_F": 0.3, "added_oxide_thickness_A": 0.1}, "with_frozen_ions": {"method": "r²SCAN+rVV10, on 5×3 k-points with 0.15 eV of Gaussian smearing. A charged sheet over the film draws in 3×10¹² electrons per cm², and the values come from a straight line through the potential's change in the film. The ions are frozen.", "program": "Our DFT code (PAW, 500 eV)", "known_error": "The permittivity was 5% too high on average, against 36 measured crystals. This inverse capacitance wasn't compared with measurements. A k-mesh twice as fine moved it by up to 0.3 m²/F on ten electrodes. VASP repeated it within 0.5 on five of the six stacks that had a value in both codes.", "errors_from_the_lines_bend_and_any_leak_alone": {"permittivity": 0.003, "inverse_capacitance_m2_per_F": 0.02}, "electronic_permittivity": 4.85, "inverse_interface_capacitance_m2_per_F": 0.7, "added_oxide_thickness_A": 0.2}, "bulk_crystal": {"method": "The dielectric response of the film's bulk crystal in r²SCAN+rVV10, along the film's normal, at 0 K and in a fixed cell", "program": "our DFT code", "known_error": "Against measurements, the electronic value was 5% too high on average (41 crystals). The static one was a median of 5% off (43), but up to 60% too high where a mode is soft, and over three times too high in rutile.", "pressure_at_this_lattice_GPa": 0.3, "static_permittivity": 20.7, "electronic_permittivity": 4.86}, "structure": {"about": "As relaxed above. The first 120 atoms are the film's.", "cell_in_the_plane_A": [[5.06, 0.0], [0.0, 11.362]], "symbols": "Hf O Zr O O O O O O Zr O Hf Hf O Zr O O O O O O Zr O Hf Hf O Zr O O O O O O Zr O Hf Hf O Zr O O O O O O Zr O Hf Hf O Zr O O O O O O Zr O Hf Hf O Zr O O O O O O Zr O Hf Hf O Zr O O O O O O Zr O Hf Hf O Zr O O O O O O Zr O Hf Hf O Zr O O O O O O Zr O Hf Hf O Zr O O O O O O Zr O Hf Al Al Al Al Al Al Al Al Al Al Al Al Al Al Al Al Al Al Al Al Al Al Al Al Al Al Al Al Al Al Al Al Al Al Al Al Al Al Al Al", "positions_A": "0.47 9.52 39.09; 1.60 8.17 39.91; 2.40 3.91 39.31; 1.38 2.36 39.96; 1.18 5.49 39.15; 3.66 5.65 38.98; 1.64 11.13 38.96; 4.19 11.20 38.87; 4.15 3.17 38.57; 0.30 1.46 38.53; 4.08 8.42 38.22; 2.40 7.11 38.41; 4.96 4.99 37.56; 1.61 3.60 37.48; 2.77 10.87 37.27; 1.53 9.00 37.41; 1.41 1.11 36.82; 3.92 1.21 36.61; 1.19 6.48 36.74; 3.71 6.54 36.54; 4.42 10.12 36.20; 4.97 8.17 36.18; 4.30 3.89 35.93; 2.60 2.68 35.88; 0.10 0.42 35.11; 1.89 10.65 35.19; 2.50 6.29 34.85; 1.82 4.38 34.85; 1.26 8.00 34.56; 3.78 8.09 34.35; 1.31 1.97 34.35; 3.84 2.08 34.17; 4.36 5.69 33.91; 5.07 3.78 33.91; 4.37 10.72 33.58; 2.54 9.61 33.60; 5.06 7.36 32.80; 1.81 6.22 32.81; 2.54 1.84 32.50; 1.85 11.28 32.50; 1.28 3.54 32.20; 3.81 3.64 32.03; 1.28 8.86 32.04; 3.81 8.96 31.86; 4.38 1.21 31.57; 5.07 10.66 31.55; 4.35 6.27 31.26; 2.53 5.13 31.26; 5.07 2.90 30.48; 1.83 1.76 30.47; 2.54 8.72 30.18; 1.84 6.81 30.15; 1.28 10.43 29.87; 3.81 10.52 29.70; 1.27 4.39 29.70; 3.81 4.49 29.54; 4.38 8.11 29.25; 5.06 6.19 29.22; 4.36 1.80 28.93; 2.55 0.66 28.93; 5.08 9.79 28.14; 1.82 8.65 28.15; 2.53 4.26 27.85; 1.85 2.34 27.82; 1.28 5.96 27.54; 3.81 6.06 27.37; 1.28 -0.07 27.38; 3.82 0.03 27.20; 4.37 3.64 26.91; 5.07 1.73 26.89; 4.35 8.69 26.60; 2.54 7.55 26.60; 5.07 5.32 25.81; 1.82 4.18 25.81; 2.54 11.15 25.52; 1.84 9.24 25.50; 1.28 1.49 25.21; 3.81 1.59 25.01; 1.28 6.82 25.05; 3.81 6.91 24.87; 4.36 10.53 24.56; 5.07 8.62 24.57; 4.34 4.23 24.26; 2.54 3.09 24.27; 5.07 0.86 23.46; 1.80 11.07 23.50; 2.54 6.68 23.18; 1.82 4.77 23.18; 1.29 8.35 22.90; 3.82 8.48 22.71; 1.28 2.36 22.74; 3.81 2.49 22.48; 4.32 6.05 22.19; 5.08 4.17 22.21; 4.35 11.19 21.89; 2.58 10.01 21.97; 0.04 7.75 21.16; 1.75 6.53 21.15; 2.50 2.24 20.84; 1.82 0.34 20.89; 1.24 3.85 20.56; 3.77 4.01 20.23; 1.34 9.25 20.48; 3.89 9.35 20.27; 4.07 1.49 19.61; 0.12 11.00 19.83; 4.19 6.83 19.54; 2.51 5.53 19.54; 4.98 3.29 18.68; 1.54 2.02 18.80; 2.75 9.04 18.60; 1.69 7.29 18.56; 1.52 10.62 18.28; 4.04 10.70 18.13; 1.13 4.83 18.23; 3.71 5.00 17.64; 3.90 8.15 17.12; 0.07 6.56 17.62; 4.08 2.34 17.10; 2.79 0.84 17.73; 4.72 9.50 6.00; 1.34 9.51 8.29; 0.48 10.93 10.56; 4.69 9.46 12.82; 1.32 9.51 15.02; 4.72 0.98 6.00; 1.34 0.99 8.29; 0.49 2.42 10.57; 4.69 1.03 12.84; 1.38 0.96 15.06; 2.19 10.92 6.00; 3.87 10.93 8.29; 3.03 0.99 10.55; 2.16 10.93 12.80; 3.84 10.90 15.01; 4.72 3.82 6.00; 1.34 3.83 8.29; 0.47 5.24 10.58; 4.63 3.85 12.88; 1.27 3.78 15.01; 2.19 2.40 6.00; 3.87 2.41 8.29; 3.01 3.83 10.55; 2.20 2.40 12.83; 3.89 2.39 15.27; 4.72 6.66 6.00; 1.34 6.67 8.29; 0.49 8.07 10.57; 4.62 6.65 12.86; 1.27 6.68 14.98; 2.19 5.24 6.00; 3.87 5.25 8.29; 3.01 6.67 10.54; 2.14 5.24 12.83; 3.48 5.08 15.72; 2.19 8.08 6.00; 3.87 8.09 8.29; 3.01 9.50 10.54; 2.19 8.08 12.82; 3.79 8.07 15.29"}, "run_times": ["structure search with the learned potential PET-MAD and D3 (160 atoms): 353 s on 16 vCPUs (AMD EPYC).", "r²SCAN+rVV10 relaxation of the stack in our DFT code (160 atoms): 471 s on 32 vCPUs (AMD EPYC).", "r²SCAN+rVV10 gating of the stack with frozen ions in our DFT code (160 atoms): 566 s on 32 vCPUs (AMD EPYC).", "r²SCAN+rVV10 gating of the stack with relaxed ions in our DFT code (160 atoms): 2,356 s on 60 vCPUs (Intel Xeon).", "r²SCAN+rVV10 dielectric response of the bulk crystal in our DFT code (12 atoms): 72 s on 16 vCPUs (AMD EPYC)."]}